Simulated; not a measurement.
{"material": "Fe(110) on YOF(0001) (rhombohedral oxyfluoride structure)", "family": "metal films on oxides and halides", "design": {"metal": "Fe(110)", "substrate": "YOF(0001)"}, "interface": "Fe(110) on YOF(0001) (rhombohedral oxyfluoride structure)", "metal_structure": "bcc", "model": "A clean film on a clean face, at 0 K. It is strained to a common cell with at least six of its atoms to a layer, and never to a smaller one or a multiple of that, even where the two lattices match, so it usually meets the face at many different sites. The work of adhesion is the work to part them, or twice the metal's surface energy if that is less. The contact angle follows from it by the Young–Dupré equation.", "method": "r²SCAN+rVV10 with PAW at 450 eV, in the DFT code. The learned potential PET-MAD searched for the face's reconstruction and the film's placing, and DFT relaxed the lowest that it found, with the ceramic's lower half held and the film's outer layers rigid. There is no dipole correction. Each material's crystal and surface energy, and an insulator's band edges, were calculated once beforehand, and aren't among this design's timed runs.", "check_against_measurements": {"summary": "The work of adhesion was compared with published wetting, mostly read at second hand (Harding 1970, Ogino 1973, Li 1992, Gladkikh 2015, and others). Nearly all is of liquid drops, whose works were divided by 0.78, the median ratio of the liquids' measured tensions to the calculated surface energies. On 46 pairs, changes were 0.73 J/m² off, against 0.84 for predicting none, but changes of substrate alone were no better than predicting none, and Fe, Co and Ni on silica came out about 1 J/m² too low. So the least change is supported only for a change of metal. A single contact angle, fitted to all pairs, does better, at 0.60. Pairs that reacted in the laboratory were left out, though some are allowed here, such as Ti on MgO. The angle was not scored, and the height and the barrier are unchecked. Three pairs that were found later, on Y₂O₃ and BaTiO₃, were missed by 0.4 to 0.6 J/m², and leave those figures nearly as they are. Only 16 of the listed crystals were compared, so the rest are unchecked, as are films of Sb, Bi and compounds.", "properties": {"work of adhesion": {"bar": "missed, with an error in a change of 0.73 J/m² where at most 0.45 was allowed, and 73% of signs right where 80% were needed", "least_change_taken_as_resolved": "0.8 J/m²"}}, "failed": {"a work of adhesion's change between two substrates": "an error in a change of 0.68 J/m², against a bar of 0.45 and 0.60 for predicting no change"}}, "warnings": ["PET-MAD has no spin and distorts iron films, so this placing is little better than random. A defect left in the film can lower the work by about 0.25 J/m².", "The pair was screened for reactions by a potential with no spin, which can miss this metal's."], "work_of_adhesion_J_per_m2": 0.56, "work_to_part_J_per_m2": 0.56, "work_to_part_before_sides_relax_J_per_m2": 0.63, "work_to_part_by_PET_MAD_J_per_m2": 0.81, "given_back_as_sides_relax_J_per_m2": {"film": 0.06, "ceramic": 0.01}, "contact_angle_degrees": 143, "metal_surface_energy_J_per_m2": 2.84, "ceramic_surface_energy_mean_of_both_faces_J_per_m2": 0.68, "first_layer_above_highest_ceramic_atom_angstrom": 2.26, "first_layer_to_nearest_ceramic_atom": {"Fe–F": {"least_angstrom": 2.2, "mean_angstrom": 2.68, "film_atoms": 13, "film_atoms_near_the_least": 5, "near_means_within_angstrom": 0.35}, "Fe–Y": {"least_angstrom": 3.5, "mean_angstrom": 3.64, "film_atoms": 13, "film_atoms_near_the_least": 12, "near_means_within_angstrom": 0.35}, "Fe–O": {"least_angstrom": 3.96, "mean_angstrom": 4.14, "film_atoms": 13, "film_atoms_near_the_least": 11, "near_means_within_angstrom": 0.35}}, "in_the_top_angstrom_of_a_cell_of_the_bare_face": "1 F", "area_angstrom2": 74.5, "film_principal_strains": [0.0315, -0.0361], "angle_as_laid_between_film_shortest_in_plane_bond_and_face_shortest_repeat_degrees": 12.2, "k_mesh": [4, 3, 1], "electron_barrier_with_HSE06_edges_eV": 2.92, "ceramic_HSE06_gap_on_its_mesh_eV": 6.66, "barrier_range_over_the_middle_atoms_eV": 0.17, "barrier_definition": "The bulk's HSE06 conduction edge, lined up on the electrostatic potential at the slab's middle atoms, less the slab's r²SCAN+rVV10 Fermi level. The range is the span of those atoms' line-ups. That span is between single sites of a thin, relaxed slab, and isn't the mean's error. In 173 test designs the innermost atoms alone moved the mean by at most about 0.25 eV.", "bulk_HSE06_and_r2SCAN_edges_seconds_on_16_CPUs": 13, "crystals": ["YOF is indexed in R-3m, with a = 3.786 Å, c = 18.834 Å, as DFT relaxed it. It started from the Crystallography Open Database's entry 2106385, which PET-MAD relaxed first."], "structure_relaxed_by_PET_MAD": {"cell_angstrom": [[-3.786, 6.558, 0.0], [-7.572, -6.558, 0.0], [0.0, 0.0, 30.011]], "elements": ["F", "F", "F", "F", "F", "F", "Y", "Y", "Y", "Y", "Y", "Y", "O", "O", "O", "O", "O", "O", "O", "O", "O", "O", "O", "O", "Y", "Y", "Y", "Y", "Y", "Y", "F", "F", "F", "F", "F", "F", "F", "F", "F", "F", "F", "F", "Y", "Y", "Y", "Y", "Y", "Y", "O", "O", "O", "O", "O", "O", "O", "O", "O", "O", "O", "O", "Y", "Y", "Y", "Y", "Y", "Y", "F", "F", "F", "F", "F", "F", "Fe", "Fe", "Fe", "Fe", "Fe", "Fe", "Fe", "Fe", "Fe", "Fe", "Fe", "Fe", "Fe", "Fe", "Fe", "Fe", "Fe", "Fe", "Fe", "Fe", "Fe", "Fe", "Fe", "Fe", "Fe", "Fe", "Fe", "Fe", "Fe", "Fe", "Fe", "Fe", "Fe", "Fe", "Fe", "Fe", "Fe", "Fe", "Fe", "Fe", "Fe", "Fe", "Fe", "Fe", "Fe", "Fe", "Fe", "Fe", "Fe", "Fe", "Fe", "Fe"], "positions_angstrom": [[-7.573, -0.001, 5.5], [-5.68, 3.278, 5.5], [-5.68, -3.28, 5.5], [-3.787, -0.001, 5.5], [-1.894, 3.278, 5.5], [-3.787, 6.556, 5.5], [-5.68, 1.092, 6.562], [-3.786, 4.37, 6.562], [-3.786, -2.187, 6.562], [-1.894, 1.092, 6.562], [-7.572, -2.187, 6.562], [-9.466, 1.092, 6.562], [-3.787, 2.185, 7.126], [-9.466, -1.094, 7.126], [-1.894, -1.094, 7.126], [-7.573, -4.373, 7.126], [-5.68, -1.094, 7.126], [-7.573, 2.185, 7.126], [-5.679, 1.092, 8.813], [-3.786, 4.371, 8.813], [-3.786, -2.187, 8.813], [-1.893, 1.092, 8.813], [-7.572, -2.187, 8.813], [-9.465, 1.092, 8.813], [-3.786, 2.185, 9.375], [-9.465, -1.094, 9.375], [-1.893, -1.094, 9.375], [-7.572, -4.372, 9.375], [-5.679, -1.094, 9.375], [-7.572, 2.185, 9.375], [-7.572, 0.0, 10.426], [-5.679, 3.279, 10.426], [-5.679, -3.279, 10.426], [-3.786, 0.0, 10.426], [-1.893, 3.279, 10.426], [0.0, 0.0, 10.426], [-3.777, 2.19, 11.844], [-9.468, -1.091, 11.846], [-1.894, -1.091, 11.84], [-7.58, -4.374, 11.84], [-5.67, -1.092, 11.838], [-7.565, 2.185, 11.845], [-7.565, 0.008, 12.844], [-5.676, 3.273, 12.858], [-5.674, -3.28, 12.849], [-3.779, -0.007, 12.859], [-1.897, 3.282, 12.843], [-3.788, 6.567, 12.86], [-5.653, 1.085, 13.447], [-3.801, 4.387, 13.445], [-3.781, -2.187, 13.45], [-1.895, 1.086, 13.458], [-7.562, -2.188, 13.42], [-9.473, 1.1, 13.44], [-7.564, 0.021, 15.102], [-5.688, 3.249, 15.154], [-5.665, -3.278, 15.162], [-3.777, -0.023, 15.201], [-1.906, 3.296, 15.11], [-3.775, 6.578, 15.199], [-5.678, 1.075, 15.707], [-3.775, 4.361, 15.676], [-3.778, -2.201, 15.702], [-1.896, 1.122, 15.704], [-7.565, -2.168, 15.646], [-9.45, 1.096, 15.695], [-3.769, 2.225, 16.754], [-9.318, -1.066, 16.76], [-1.822, -1.223, 16.743], [-7.707, -4.204, 16.772], [-5.791, -1.069, 16.804], [-7.58, 2.083, 16.78], [-10.407, 0.638, 19.069], [-12.838, 0.753, 18.944], [-5.451, 4.956, 18.712], [-7.78, 4.054, 18.907], [-9.914, 3.081, 19.041], [-12.199, 2.976, 18.694], [-14.735, 2.308, 18.798], [-7.401, 6.378, 18.881], [-9.769, 5.57, 18.868], [-12.321, 5.671, 18.697], [-10.644, -1.88, 19.064], [-9.365, 8.19, 19.282], [-8.02, 1.575, 18.733], [-9.567, -0.682, 20.708], [-11.981, -0.7, 20.579], [-4.668, 3.406, 20.511], [-7.082, 2.639, 20.64], [-9.261, 1.776, 20.696], [-11.69, 1.781, 20.671], [-14.113, 1.021, 20.683], [-6.702, 5.052, 20.663], [-9.024, 4.352, 20.718], [-11.427, 4.321, 20.487], [-13.6, 3.332, 20.613], [-8.72, 6.719, 20.676], [-11.146, 6.731, 20.508], [-10.261, 0.94, 22.492], [-12.591, 0.436, 22.492], [-5.31, 4.471, 22.492], [-7.64, 3.967, 22.492], [-9.97, 3.462, 22.492], [-12.3, 2.958, 22.492], [-14.63, 2.454, 22.492], [-7.349, 6.489, 22.492], [-9.679, 5.984, 22.492], [-12.008, 5.48, 22.492], [-10.552, -1.582, 22.492], [-9.387, 8.507, 22.492], [-7.931, 1.445, 22.492], [-9.242, -0.069, 24.511], [-11.572, -0.573, 24.511], [-4.291, 3.462, 24.511], [-6.621, 2.958, 24.511], [-8.95, 2.454, 24.511], [-11.28, 1.949, 24.511], [-13.61, 1.445, 24.511], [-6.329, 5.48, 24.511], [-8.659, 4.976, 24.511], [-10.989, 4.471, 24.511], [-13.319, 3.967, 24.511], [-8.368, 7.498, 24.511], [-10.698, 6.993, 24.511]]}, "structure_relaxed_by_DFT": {"cell_angstrom": [[-3.786, 6.558, 0.0], [-7.572, -6.558, 0.0], [0.0, 0.0, 30.011]], "elements": ["F", "F", "F", "F", "F", "F", "Y", "Y", "Y", "Y", "Y", "Y", "O", "O", "O", "O", "O", "O", "O", "O", "O", "O", "O", "O", "Y", "Y", "Y", "Y", "Y", "Y", "F", "F", "F", "F", "F", "F", "F", "F", "F", "F", "F", "F", "Y", "Y", "Y", "Y", "Y", "Y", "O", "O", "O", "O", "O", "O", "O", "O", "O", "O", "O", "O", "Y", "Y", "Y", "Y", "Y", "Y", "F", "F", "F", "F", "F", "F", "Fe", "Fe", "Fe", "Fe", "Fe", "Fe", "Fe", "Fe", "Fe", "Fe", "Fe", "Fe", "Fe", "Fe", "Fe", "Fe", "Fe", "Fe", "Fe", "Fe", "Fe", "Fe", "Fe", "Fe", "Fe", "Fe", "Fe", "Fe", "Fe", "Fe", "Fe", "Fe", "Fe", "Fe", "Fe", "Fe", "Fe", "Fe", "Fe", "Fe", "Fe", "Fe", "Fe", "Fe", "Fe", "Fe", "Fe", "Fe", "Fe", "Fe", "Fe", "Fe"], "positions_angstrom": [[-7.573, -0.001, 5.5], [-5.68, 3.278, 5.5], [-5.68, -3.28, 5.5], [-3.787, -0.001, 5.5], [-1.894, 3.278, 5.5], [-3.787, 6.556, 5.5], [-5.68, 1.092, 6.562], [-3.786, 4.37, 6.562], [-3.786, -2.187, 6.562], [-1.894, 1.092, 6.562], [-7.572, -2.187, 6.562], [-9.466, 1.092, 6.562], [-3.787, 2.185, 7.126], [-9.466, -1.094, 7.126], [-1.894, -1.094, 7.126], [-7.573, -4.373, 7.126], [-5.68, -1.094, 7.126], [-7.573, 2.185, 7.126], [-5.679, 1.092, 8.813], [-3.786, 4.371, 8.813], [-3.786, -2.187, 8.813], [-1.893, 1.092, 8.813], [-7.572, -2.187, 8.813], [-9.465, 1.092, 8.813], [-3.786, 2.185, 9.375], [-9.465, -1.094, 9.375], [-1.893, -1.094, 9.375], [-7.572, -4.372, 9.375], [-5.679, -1.094, 9.375], [-7.572, 2.185, 9.375], [-7.572, 0.0, 10.426], [-5.679, 3.279, 10.426], [-5.679, -3.279, 10.426], [-3.786, 0.0, 10.426], [-1.893, 3.279, 10.426], [0.0, 0.0, 10.426], [-3.789, 2.183, 11.798], [-9.469, -1.094, 11.798], [-1.902, -1.101, 11.799], [-7.578, -4.378, 11.796], [-5.677, -1.097, 11.796], [-7.572, 2.185, 11.8], [-7.575, -0.003, 12.827], [-5.682, 3.272, 12.84], [-5.682, -3.281, 12.839], [-3.792, -0.012, 12.842], [-1.901, 3.27, 12.826], [-3.792, 6.555, 12.838], [-5.676, 1.084, 13.402], [-3.792, 4.373, 13.4], [-3.792, -2.194, 13.414], [-1.901, 1.08, 13.399], [-7.574, -2.194, 13.389], [-9.475, 1.094, 13.401], [-7.589, -0.004, 15.068], [-5.691, 3.271, 15.099], [-5.684, -3.282, 15.114], [-3.78, -0.02, 15.122], [-1.894, 3.262, 15.072], [-3.793, 6.564, 15.108], [-5.694, 1.083, 15.645], [-3.782, 4.369, 15.65], [-3.788, -2.2, 15.676], [-1.893, 1.092, 15.657], [-7.589, -2.19, 15.643], [-9.469, 1.084, 15.666], [-3.764, 2.203, 16.656], [-9.449, -1.127, 16.662], [-1.862, -1.164, 16.735], [-7.619, -4.334, 16.742], [-5.742, -1.044, 16.689], [-7.58, 2.123, 16.687], [-10.395, 0.919, 19.087], [-12.754, 0.404, 19.052], [-5.475, 4.475, 18.869], [-7.794, 3.939, 19.163], [-10.125, 3.426, 19.018], [-12.473, 2.904, 18.978], [-14.799, 2.422, 18.816], [-7.513, 6.434, 19.082], [-9.834, 5.943, 18.869], [-12.173, 5.46, 18.975], [-10.716, -1.614, 19.071], [-9.545, 8.502, 19.099], [-8.076, 1.428, 18.926], [-9.393, -0.12, 21.002], [-11.738, -0.606, 21.014], [-4.453, 3.427, 20.958], [-6.785, 2.918, 21.04], [-9.114, 2.407, 21.003], [-11.454, 1.926, 21.001], [-13.783, 1.427, 20.978], [-6.485, 5.435, 21.01], [-8.841, 4.96, 21.016], [-11.155, 4.446, 20.981], [-13.485, 3.92, 20.992], [-8.531, 7.47, 21.012], [-10.864, 6.956, 20.962], [-10.427, 0.905, 23.018], [-12.757, 0.4, 23.018], [-5.476, 4.436, 23.018], [-7.806, 3.932, 23.018], [-10.136, 3.427, 23.018], [-12.466, 2.923, 23.018], [-14.796, 2.418, 23.018], [-7.515, 6.454, 23.018], [-9.845, 5.949, 23.018], [-12.174, 5.445, 23.018], [-10.718, -1.617, 23.018], [-9.553, 8.471, 23.018], [-8.097, 1.409, 23.018], [-9.408, -0.104, 25.036], [-11.738, -0.608, 25.036], [-4.457, 3.427, 25.036], [-6.787, 2.923, 25.036], [-9.117, 2.418, 25.036], [-11.446, 1.914, 25.036], [-13.776, 1.409, 25.036], [-6.496, 5.445, 25.036], [-8.825, 4.94, 25.036], [-11.155, 4.436, 25.036], [-13.485, 3.931, 25.036], [-8.534, 7.462, 25.036], [-10.864, 6.958, 25.036]]}, "run_times": ["search of a film's placings with PET-MAD (124 atoms): 176 s on 16 vCPUs (AMD EPYC).", "r²SCAN+rVV10 relaxation of a slab (124 atoms): 1,565 s on 60 vCPUs (AMD EPYC).", "r²SCAN+rVV10 relaxation of a slab, 5 runs (52 to 72 atoms): 30 to 386 s each on 16 vCPUs (AMD EPYC, Intel Xeon).", "r²SCAN+rVV10 levels of a slab (124 atoms): 284 s on 60 vCPUs (Intel Xeon)."]}